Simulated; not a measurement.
{"formula": "Ce2VWN6", "space_group": "P2_1/c", "property": "plasma frequency and Fermi velocity", "method": {"name": "r²SCAN", "program": "The DFT code and BoltzTraP2 26.3.1", "known_error": "In our tests on 28 metals, its plasma frequencies missed the measured ones by 13% in the median and were mostly too high, most of all in the magnets Fe and FeSn, at 1.7 and 2.6 times the measured."}, "notes": ["BoltzTraP2 interpolated the bands from 248 irreducible k-points. The sums over the Fermi surface are at 300 K, without spin–orbit coupling. The plasma frequency is Drude's, unscreened. All electrons are taken to have one mean free path λ, which isn't calculated. Correlations that make electrons heavier are left out.", "Where Ce's 4f states lie at the Fermi level, their correlation can make the real velocity and plasma frequency far lower.", "The remaining notes are on the crystal's structure and ground state.", "r²SCAN leaves the 4f electron of trivalent Ce at the Fermi level, which can make an insulator a metal. A partly filled 4f shell has several states in r²SCAN, and a calculation can end in one that is up to 0.1 eV per atom above the lowest."], "structure": {"cell": {"a": 5.451, "b": 5.52, "c": 9.468, "beta": 125.14}, "sites": [["Ce", "4e", 0.2526, 0.0445, 0.7494], ["V", "2a", 0, 0, 0], ["W", "2d", 0.5, 0, 0.5], ["N", "4e", 0.1727, 0.0166, 0.2473], ["N", "4e", 0.2375, 0.7029, 0.0385], ["N", "4e", 0.3354, 0.199, 0.0391]], "relaxed_in": "r²SCAN", "starting_structure": "a calculated one from the Alexandria database"}, "values": {"plasma_frequency_eV": 2.77, "rms_fermi_velocity_1e5_m_per_s": 3.22, "resistivity_times_mean_free_path_1e-16_ohm_m2": 21.0, "lowest_plasma_frequency_eV": 2.66, "highest_plasma_frequency_eV": 2.87, "resistivity_times_mean_free_path_along_best_axis_1e-16_ohm_m2": 19.8, "resistivity_times_mean_free_path_along_worst_axis_1e-16_ohm_m2": 22.2}, "ground_state": {"method": "r²SCAN", "program": "dft", "energy_above_hull_meV_per_atom": 26, "magnetic_order": "none"}, "notes_on_the_results": {"notes": ["The plasma frequency is 2.87 eV at 2° from the normal to the ab plane, 2.77 along b and 2.66 at 2° from a, with a root mean square of 2.77. On their own k-mesh, these sums have 0.33 states per eV and atom at the Fermi level.", "The resistivity times λ is 19.8 × 10⁻¹⁶ Ω m² normal to the ab plane, 21.2 along b and 22.2 along a, with a harmonic mean of 21.0."]}, "run_times": {"this_property": ["r²SCAN single point with band energies, 3 runs (20 atoms, 200 k-points): from 8 s (bands at 92 k-points) to 43 s (bands at 320 k-points) on 16 vCPUs, summing to 63 s.", "BoltzTraP2, band interpolation and Boltzmann transport, 2 runs (20 atoms, 14 bands): 6 s (92 irreducible k-points) and 6 s (248 irreducible k-points) on 4 vCPUs (AMD EPYC).", "Together these used 18 vCPU-minutes."]}}